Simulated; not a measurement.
{"series": "Core levels after adsorption of BuSH on the metals, nitrides and oxides that meet in selective deposition", "what_changes": "the surface", "about": "These values are gathered from the members' own records, and the series may have further members that aren't given here. A pair of members is compared in the methods that have both. The methods disagree on it if two put it in opposite orders, each by more than any stated margin, and it's otherwise too close to tell if one is within that margin. Signs are counted likewise. A percentage is null where the mean size is within the margin. Agreement between methods doesn't show that they're right.", "quantities": [{"quantity": "S 2p3/2 binding energy from the Fermi level, in eV", "methods_and_checks": ["Plane-wave PAW DFT in VASP 6.6.1, as the difference of total energies with and without a core hole, corrected on a surface for the hole's periodic images. Each functional takes the same structure, which r²SCAN+rVV10 in our DFT code relaxed, mostly from a learned potential's proposal. Each element's binding energies are tied to one measured line, so the functionals' agreement on their size shows little, and it's their changes between members that test them. The runs have a frozen core, and on our test molecules r²SCAN's 2p shifts of Al, Si, P and S were on average 6 to 7% larger than all-electron PySCF's, by up to 0.6 eV, and some metals' were off by as large a share or more. A small shift whose initial- and final-state parts nearly cancel can be off by a larger one. A member with unlike atoms of an element gives the sort that its note names. Unless the quantity names an element, that atom can be of another element from one member to the next, as the one that binds comes first. Outside metals each face has its own zero, its vacuum level, so a change of binding energy between faces includes that of their potentials, and spectra wouldn't show it as it stands. Members can differ in their site and coverage, and their own records have the known errors."], "members": [{"member": "bare Cu(111)", "note": "2p3/2 of S in BuSH, bonded to H and C, and to Cu of the surface; its sort is unchecked against measurements", "r²SCAN": 163.63, "RPBE": 163.62, "PBEsol": 163.56}, {"member": "bare Co(0001)", "note": "2p3/2 of S in BuSH, bonded to H and C, and to 2 Co of the surface; its sort is unchecked against measurements", "r²SCAN": 163.83, "RPBE": 163.78, "PBEsol": 163.77}, {"member": "bare Ru(0001)", "note": "2p3/2 of S in BuSH, bonded to H and C, and to 2 Ru of the surface; its sort is unchecked against measurements", "r²SCAN": 164.01, "RPBE": 163.99, "PBEsol": 163.98}, {"member": "Ru(0001), with a quarter layer of O in hcp hollows (2×2)", "note": "2p3/2 of S in BuSH, bonded to H and C, and to Ru of the surface; its sort is unchecked against measurements", "r²SCAN": 163.32, "RPBE": 163.34, "PBEsol": 163.31}, {"member": "bare Mo(110)", "note": "2p3/2 of S in BuSH, bonded to H and C, and to 2 Mo of the surface; its sort is unchecked against measurements", "r²SCAN": 164.0, "RPBE": 163.98, "PBEsol": 163.98}, {"member": "Mo(110), with half a layer of O in threefold hollows (2×1)", "note": "2p3/2 of S in BuSH, bonded to H and C, and to Mo of the surface; its sort is unchecked against measurements", "r²SCAN": 163.69, "RPBE": 163.68, "PBEsol": 163.64}, {"member": "bare W(110)", "note": "2p3/2 of S in BuSH, bonded to H and C, and to 2 W of the surface; its sort is unchecked against measurements", "r²SCAN": 164.08, "RPBE": 164.06, "PBEsol": 164.06}, {"member": "bare TiN(100)", "note": "2p3/2 of S in BuSH, bonded to H and C, and to Ti of the surface; its sort is unchecked against measurements", "r²SCAN": 164.39, "RPBE": 164.28, "PBEsol": 164.31}], "agreement": {"margin": 0.1, "all methods": {"on_each_member's_sign": {"agree": 8, "disagree": 0}, "on_each_pair's_order": {"agree": 23, "disagree": 0, "too_close_to_tell": 5}}, "RPBE against r²SCAN": {"on_each_member's_sign": {"agree": 8, "disagree": 0}, "on_each_pair's_order": {"agree": 23, "disagree": 0, "too_close_to_tell": 5}, "mean_difference": -0.0275, "mean_absolute_difference_as_percent_of_the_mean_size": 0.0, "mean_absolute_difference_in_changes_between_members_as_percent_of_their_mean_size": 10.5}, "PBEsol against r²SCAN": {"on_each_member's_sign": {"agree": 8, "disagree": 0}, "on_each_pair's_order": {"agree": 24, "disagree": 0, "too_close_to_tell": 4}, "mean_difference": -0.0425, "mean_absolute_difference_as_percent_of_the_mean_size": 0.0, "mean_absolute_difference_in_changes_between_members_as_percent_of_their_mean_size": 8.1}}}, {"quantity": "shift from free BuSH's S bonded to H and C, in eV", "methods_and_checks": ["Plane-wave PAW DFT in VASP 6.6.1, as the difference of total energies with and without a core hole, corrected on a surface for the hole's periodic images. Each functional takes the same structure, which r²SCAN+rVV10 in our DFT code relaxed, mostly from a learned potential's proposal. Each element's binding energies are tied to one measured line, so the functionals' agreement on their size shows little, and it's their changes between members that test them. The runs have a frozen core, and on our test molecules r²SCAN's 2p shifts of Al, Si, P and S were on average 6 to 7% larger than all-electron PySCF's, by up to 0.6 eV, and some metals' were off by as large a share or more. A small shift whose initial- and final-state parts nearly cancel can be off by a larger one. A member with unlike atoms of an element gives the sort that its note names. Unless the quantity names an element, that atom can be of another element from one member to the next, as the one that binds comes first. Outside metals each face has its own zero, its vacuum level, so a change of binding energy between faces includes that of their potentials, and spectra wouldn't show it as it stands. Members can differ in their site and coverage, and their own records have the known errors."], "members": [{"member": "bare Cu(111)", "note": "2p3/2 of S in BuSH, bonded to H and C, and to Cu of the surface; counted from free BuSH's S bonded to H and C; its sort is unchecked against measurements", "r²SCAN": -0.56, "RPBE": -0.79, "PBEsol": -0.6}, {"member": "bare Co(0001)", "note": "2p3/2 of S in BuSH, bonded to H and C, and to 2 Co of the surface; counted from free BuSH's S bonded to H and C; its sort is unchecked against measurements", "r²SCAN": -0.2, "RPBE": -0.45, "PBEsol": -0.21}, {"member": "bare Ru(0001)", "note": "2p3/2 of S in BuSH, bonded to H and C, and to 2 Ru of the surface; counted from free BuSH's S bonded to H and C; its sort is unchecked against measurements", "r²SCAN": 0.02, "RPBE": -0.16, "PBEsol": 0.07}, {"member": "Ru(0001), with a quarter layer of O in hcp hollows (2×2)", "note": "2p3/2 of S in BuSH, bonded to H and C, and to Ru of the surface; counted from free BuSH's S bonded to H and C; its sort is unchecked against measurements", "r²SCAN": -0.51, "RPBE": -0.66, "PBEsol": -0.47}, {"member": "bare Mo(110)", "note": "2p3/2 of S in BuSH, bonded to H and C, and to 2 Mo of the surface; counted from free BuSH's S bonded to H and C; its sort is unchecked against measurements", "r²SCAN": -0.41, "RPBE": -0.59, "PBEsol": -0.36}, {"member": "Mo(110), with half a layer of O in threefold hollows (2×1)", "note": "2p3/2 of S in BuSH, bonded to H and C, and to Mo of the surface; counted from free BuSH's S bonded to H and C; its sort is unchecked against measurements", "r²SCAN": -0.26, "RPBE": -0.44, "PBEsol": -0.29}, {"member": "bare W(110)", "note": "2p3/2 of S in BuSH, bonded to H and C, and to 2 W of the surface; counted from free BuSH's S bonded to H and C; its sort is unchecked against measurements", "r²SCAN": -0.04, "RPBE": -0.27, "PBEsol": -0.1}, {"member": "bare TiN(100)", "note": "2p3/2 of S in BuSH, bonded to H and C, and to Ti of the surface; counted from free BuSH's S bonded to H and C; its sort is unchecked against measurements", "r²SCAN": -1.94, "RPBE": -2.11, "PBEsol": -1.87}, {"member": "hydroxylated monoclinic HfO₂(-111), with 2.3 terminal OH and 2.3 bridging OH per nm²", "note": "2p3/2 of S in BuSH, bonded to H and C, and to Hf of the surface; counted from free BuSH's S bonded to H and C; its sort is unchecked against measurements", "r²SCAN": -0.81, "HSE06": -0.77, "PBEsol": -0.87}, {"member": "amorphous SiO₂ with 4.1 OH per nm²", "note": "2p3/2 of S in BuSH (which has no bond to the surface), bonded to H and C; counted from free BuSH's S bonded to H and C; its sort is unchecked against measurements", "r²SCAN": 0.52, "HSE06": 0.53, "PBEsol": 0.5}, {"member": "α-cristobalite SiO₂(101) with 4.9 single silanols per nm²", "note": "2p3/2 of S in BuSH (which has no bond to the surface), bonded to H and C; counted from free BuSH's S bonded to H and C; its sort is unchecked against measurements", "r²SCAN": -0.03, "HSE06": -0.04, "PBEsol": -0.08}], "agreement": {"margin": 0.1, "all methods": {"on_each_member's_sign": {"agree": 8, "disagree": 0, "too_close_to_tell": 3}, "on_each_pair's_order": {"agree": 48, "disagree": 0, "too_close_to_tell": 7}}, "PBEsol against r²SCAN": {"on_each_member's_sign": {"agree": 8, "disagree": 0, "too_close_to_tell": 3}, "on_each_pair's_order": {"agree": 48, "disagree": 0, "too_close_to_tell": 7}, "mean_difference": -0.00545, "mean_absolute_difference_as_percent_of_the_mean_size": 9.1, "mean_absolute_difference_in_changes_between_members_as_percent_of_their_mean_size": 8.6}, "RPBE against r²SCAN": {"on_each_member's_sign": {"agree": 6, "disagree": 0, "too_close_to_tell": 2}, "on_each_pair's_order": {"agree": 24, "disagree": 0, "too_close_to_tell": 4}, "mean_difference": -0.196, "mean_absolute_difference_as_percent_of_the_mean_size": 39.8, "mean_absolute_difference_in_changes_between_members_as_percent_of_their_mean_size": 6.6}, "HSE06 against r²SCAN": {"on_each_member's_sign": {"agree": 2, "disagree": 0, "too_close_to_tell": 1}, "on_each_pair's_order": {"agree": 3, "disagree": 0}, "mean_difference": 0.0133, "mean_absolute_difference_as_percent_of_the_mean_size": 4.4, "mean_absolute_difference_in_changes_between_members_as_percent_of_their_mean_size": 3.8}}}, {"quantity": "C 1s binding energy from the Fermi level, in eV", "methods_and_checks": ["Plane-wave PAW DFT in VASP 6.6.1, as the difference of total energies with and without a core hole, corrected on a surface for the hole's periodic images. Each functional takes the same structure, which r²SCAN+rVV10 in our DFT code relaxed, mostly from a learned potential's proposal. Each element's binding energies are tied to one measured line, so the functionals' agreement on their size shows little, and it's their changes between members that test them. The runs have a frozen core, and on our test molecules r²SCAN's 2p shifts of Al, Si, P and S were on average 6 to 7% larger than all-electron PySCF's, by up to 0.6 eV, and some metals' were off by as large a share or more. A small shift whose initial- and final-state parts nearly cancel can be off by a larger one. A member with unlike atoms of an element gives the sort that its note names. Unless the quantity names an element, that atom can be of another element from one member to the next, as the one that binds comes first. Outside metals each face has its own zero, its vacuum level, so a change of binding energy between faces includes that of their potentials, and spectra wouldn't show it as it stands. Members can differ in their site and coverage, and their own records have the known errors."], "members": [{"member": "bare Cu(111)", "note": "1s of C in BuSH, bonded to 2 H, C and S; its sort is unchecked against measurements", "r²SCAN": 285.36, "RPBE": 285.32, "PBEsol": 285.28}, {"member": "bare Co(0001)", "note": "1s of C in BuSH, bonded to 2 H, C and S; its sort is unchecked against measurements", "r²SCAN": 285.08, "RPBE": 285.01, "PBEsol": 285.01}, {"member": "bare Ru(0001)", "note": "1s of C in BuSH, bonded to 2 H, C and S; its sort is unchecked against measurements", "r²SCAN": 284.94, "RPBE": 284.91, "PBEsol": 284.9}, {"member": "Ru(0001), with a quarter layer of O in hcp hollows (2×2)", "note": "1s of C in BuSH, bonded to 2 H, C and S; its sort is unchecked against measurements", "r²SCAN": 284.89, "RPBE": 284.89, "PBEsol": 284.87}, {"member": "bare Mo(110)", "note": "1s of C in BuSH, bonded to 2 H, C and S; its sort is unchecked against measurements", "r²SCAN": 285.11, "RPBE": 285.08, "PBEsol": 285.09}, {"member": "Mo(110), with half a layer of O in threefold hollows (2×1)", "note": "1s of C in BuSH, bonded to 2 H, C and S; its sort is unchecked against measurements", "r²SCAN": 285.28, "RPBE": 285.26, "PBEsol": 285.25}, {"member": "bare W(110)", "note": "1s of C in BuSH, bonded to 2 H, C and S; its sort is unchecked against measurements", "r²SCAN": 285.02, "RPBE": 284.99, "PBEsol": 285.02}, {"member": "bare TiN(100)", "note": "1s of C in BuSH, bonded to 2 H, C and S; its own record has a doubt; its sort is unchecked against measurements. With a hole in every cell the work function is under 2 eV, so the species probably draws too many electrons.", "r²SCAN": 286.51, "RPBE": 286.38, "PBEsol": 286.39}], "agreement": {"margin": 0.1, "all methods": {"on_each_member's_sign": {"agree": 8, "disagree": 0}, "on_each_pair's_order": {"agree": 20, "disagree": 0, "too_close_to_tell": 8}}, "RPBE against r²SCAN": {"on_each_member's_sign": {"agree": 8, "disagree": 0}, "on_each_pair's_order": {"agree": 20, "disagree": 0, "too_close_to_tell": 8}, "mean_difference": -0.0437, "mean_absolute_difference_as_percent_of_the_mean_size": 0.0, "mean_absolute_difference_in_changes_between_members_as_percent_of_their_mean_size": 8.4}, "PBEsol against r²SCAN": {"on_each_member's_sign": {"agree": 8, "disagree": 0}, "on_each_pair's_order": {"agree": 22, "disagree": 0, "too_close_to_tell": 6}, "mean_difference": -0.0475, "mean_absolute_difference_as_percent_of_the_mean_size": 0.0, "mean_absolute_difference_in_changes_between_members_as_percent_of_their_mean_size": 9.1}}}, {"quantity": "shift from free BuSH's C bonded to 2 H, C and S, in eV", "methods_and_checks": ["Plane-wave PAW DFT in VASP 6.6.1, as the difference of total energies with and without a core hole, corrected on a surface for the hole's periodic images. Each functional takes the same structure, which r²SCAN+rVV10 in our DFT code relaxed, mostly from a learned potential's proposal. Each element's binding energies are tied to one measured line, so the functionals' agreement on their size shows little, and it's their changes between members that test them. The runs have a frozen core, and on our test molecules r²SCAN's 2p shifts of Al, Si, P and S were on average 6 to 7% larger than all-electron PySCF's, by up to 0.6 eV, and some metals' were off by as large a share or more. A small shift whose initial- and final-state parts nearly cancel can be off by a larger one. A member with unlike atoms of an element gives the sort that its note names. Unless the quantity names an element, that atom can be of another element from one member to the next, as the one that binds comes first. Outside metals each face has its own zero, its vacuum level, so a change of binding energy between faces includes that of their potentials, and spectra wouldn't show it as it stands. Members can differ in their site and coverage, and their own records have the known errors."], "members": [{"member": "bare Cu(111)", "note": "1s of C in BuSH, bonded to 2 H, C and S; counted from free BuSH's C bonded to 2 H, C and S; its sort is unchecked against measurements", "r²SCAN": -1.07, "RPBE": -1.28, "PBEsol": -1.13}, {"member": "bare Co(0001)", "note": "1s of C in BuSH, bonded to 2 H, C and S; counted from free BuSH's C bonded to 2 H, C and S; its sort is unchecked against measurements", "r²SCAN": -1.19, "RPBE": -1.41, "PBEsol": -1.21}, {"member": "bare Ru(0001)", "note": "1s of C in BuSH, bonded to 2 H, C and S; counted from free BuSH's C bonded to 2 H, C and S; its sort is unchecked against measurements", "r²SCAN": -1.3, "RPBE": -1.43, "PBEsol": -1.25}, {"member": "Ru(0001), with a quarter layer of O in hcp hollows (2×2)", "note": "1s of C in BuSH, bonded to 2 H, C and S; counted from free BuSH's C bonded to 2 H, C and S; its sort is unchecked against measurements", "r²SCAN": -1.18, "RPBE": -1.3, "PBEsol": -1.15}, {"member": "bare Mo(110)", "note": "1s of C in BuSH, bonded to 2 H, C and S; counted from free BuSH's C bonded to 2 H, C and S; its sort is unchecked against measurements", "r²SCAN": -1.54, "RPBE": -1.69, "PBEsol": -1.5}, {"member": "Mo(110), with half a layer of O in threefold hollows (2×1)", "note": "1s of C in BuSH, bonded to 2 H, C and S; counted from free BuSH's C bonded to 2 H, C and S; its sort is unchecked against measurements", "r²SCAN": -0.91, "RPBE": -1.05, "PBEsol": -0.92}, {"member": "bare W(110)", "note": "1s of C in BuSH, bonded to 2 H, C and S; counted from free BuSH's C bonded to 2 H, C and S; its sort is unchecked against measurements", "r²SCAN": -1.35, "RPBE": -1.53, "PBEsol": -1.4}, {"member": "bare TiN(100)", "note": "1s of C in BuSH, bonded to 2 H, C and S; counted from free BuSH's C bonded to 2 H, C and S; its own record has a doubt; its sort is unchecked against measurements. With a hole in every cell the work function is under 2 eV, so the species probably draws too many electrons.", "r²SCAN": -2.07, "RPBE": -2.2, "PBEsol": -2.04}, {"member": "hydroxylated monoclinic HfO₂(-111), with 2.3 terminal OH and 2.3 bridging OH per nm²", "note": "1s of C in BuSH, bonded to 2 H, C and S; counted from free BuSH's C bonded to 2 H, C and S; its sort is unchecked against measurements", "r²SCAN": -0.77, "HSE06": -0.74, "PBEsol": -0.85}, {"member": "amorphous SiO₂ with 4.1 OH per nm²", "note": "1s of C in BuSH (which has no bond to the surface), bonded to 2 H, C and S; counted from free BuSH's C bonded to 2 H, C and S; its sort is unchecked against measurements", "r²SCAN": 0.02, "HSE06": 0.03, "PBEsol": -0.04}, {"member": "α-cristobalite SiO₂(101) with 4.9 single silanols per nm²", "note": "1s of C in BuSH (which has no bond to the surface), bonded to 2 H, C and S; counted from free BuSH's C bonded to 2 H, C and S; its sort is unchecked against measurements", "r²SCAN": -0.29, "HSE06": -0.29, "PBEsol": -0.34}], "agreement": {"margin": 0.1, "all methods": {"on_each_member's_sign": {"agree": 10, "disagree": 0, "too_close_to_tell": 1}, "on_each_pair's_order": {"agree": 47, "disagree": 0, "too_close_to_tell": 8}}, "PBEsol against r²SCAN": {"on_each_member's_sign": {"agree": 10, "disagree": 0, "too_close_to_tell": 1}, "on_each_pair's_order": {"agree": 47, "disagree": 0, "too_close_to_tell": 8}, "mean_difference": -0.0164, "mean_absolute_difference_as_percent_of_the_mean_size": 4.1, "mean_absolute_difference_in_changes_between_members_as_percent_of_their_mean_size": 8.4}, "RPBE against r²SCAN": {"on_each_member's_sign": {"agree": 8, "disagree": 0}, "on_each_pair's_order": {"agree": 24, "disagree": 0, "too_close_to_tell": 4}, "mean_difference": -0.16, "mean_absolute_difference_as_percent_of_the_mean_size": 12.1, "mean_absolute_difference_in_changes_between_members_as_percent_of_their_mean_size": 11.4}, "HSE06 against r²SCAN": {"on_each_member's_sign": {"agree": 2, "disagree": 0, "too_close_to_tell": 1}, "on_each_pair's_order": {"agree": 3, "disagree": 0}, "mean_difference": 0.0133, "mean_absolute_difference_as_percent_of_the_mean_size": 3.7, "mean_absolute_difference_in_changes_between_members_as_percent_of_their_mean_size": 3.8}}}, {"quantity": "shift from free BuSH's C bonded to 2 H and 2 C, in eV", "methods_and_checks": ["Plane-wave PAW DFT in VASP 6.6.1, as the difference of total energies with and without a core hole, corrected on a surface for the hole's periodic images. Each functional takes the same structure, which r²SCAN+rVV10 in our DFT code relaxed, mostly from a learned potential's proposal. Each element's binding energies are tied to one measured line, so the functionals' agreement on their size shows little, and it's their changes between members that test them. The runs have a frozen core, and on our test molecules r²SCAN's 2p shifts of Al, Si, P and S were on average 6 to 7% larger than all-electron PySCF's, by up to 0.6 eV, and some metals' were off by as large a share or more. A small shift whose initial- and final-state parts nearly cancel can be off by a larger one. A member with unlike atoms of an element gives the sort that its note names. Unless the quantity names an element, that atom can be of another element from one member to the next, as the one that binds comes first. Outside metals each face has its own zero, its vacuum level, so a change of binding energy between faces includes that of their potentials, and spectra wouldn't show it as it stands. Members can differ in their site and coverage, and their own records have the known errors."], "members": [{"member": "bare Cu(111)", "note": "1s of C in BuSH, bonded to 2 H and 2 C; counted from free BuSH's C bonded to 2 H and 2 C (the mean of 2 such atoms, at 290.67 eV in r²SCAN); its own record has a doubt; its sort is unchecked against measurements. With a hole in every cell the work function is under 2 eV, so the species probably draws too many electrons.", "r²SCAN": -0.84, "RPBE": -1.0, "PBEsol": -0.9}, {"member": "bare Co(0001)", "note": "1s of C in BuSH, bonded to 2 H and 2 C; counted from free BuSH's C bonded to 2 H and 2 C (the mean of 2 such atoms, at 290.67 eV in r²SCAN); its own record has a doubt; its sort is unchecked against measurements. With a hole in every cell the work function is under 2 eV, so the species probably draws too many electrons.", "r²SCAN": -0.6, "RPBE": -0.77, "PBEsol": -0.67}, {"member": "bare Ru(0001)", "note": "1s of C in BuSH, bonded to 2 H and 2 C; counted from free BuSH's C bonded to 2 H and 2 C (the mean of 2 such atoms, at 290.67 eV in r²SCAN); its own record has a doubt; its sort is unchecked against measurements. With a hole in every cell the work function is under 2 eV, so the species probably draws too many electrons.", "r²SCAN": -0.69, "RPBE": -0.81, "PBEsol": -0.71}, {"member": "Ru(0001), with a quarter layer of O in hcp hollows (2×2)", "note": "1s of C in BuSH, bonded to 2 H and 2 C; counted from free BuSH's C bonded to 2 H and 2 C (the mean of 2 such atoms, at 290.67 eV in r²SCAN); its own record has a doubt; its sort is unchecked against measurements. With a hole in every cell the work function is under 2 eV, so the species probably draws too many electrons.", "r²SCAN": -0.69, "RPBE": -0.78, "PBEsol": -0.7}, {"member": "bare Mo(110)", "note": "1s of C in BuSH, bonded to 2 H and 2 C; counted from free BuSH's C bonded to 2 H and 2 C (the mean of 2 such atoms, at 290.67 eV in r²SCAN); its own record has a doubt; its sort is unchecked against measurements. With a hole in every cell the work function is under 2 eV, so the species probably draws too many electrons.", "r²SCAN": -0.86, "RPBE": -0.98, "PBEsol": -0.87}, {"member": "Mo(110), with half a layer of O in threefold hollows (2×1)", "note": "1s of C in BuSH, bonded to 2 H and 2 C; the mean of 1 at -0.62 and 1 at -0.81 in r²SCAN; counted from free BuSH's C bonded to 2 H and 2 C (the one at 290.70 eV in r²SCAN, 1.52 and 1.53 Å from its heavy neighbours) and free BuSH's C bonded to 2 H and 2 C (the one at 290.65 eV in r²SCAN, 1.52 and 1.53 Å from its heavy neighbours); its own record has a doubt; its sort is unchecked against measurements. With a hole in every cell the work function is under 2 eV, so the species probably draws too many electrons.", "r²SCAN": -0.72, "RPBE": -0.83, "PBEsol": -0.76}, {"member": "bare W(110)", "note": "1s of C in BuSH, bonded to 2 H and 2 C; the mean of 1 at -0.73 and 1 at -0.82 in r²SCAN; counted from free BuSH's C bonded to 2 H and 2 C (the one at 290.70 eV in r²SCAN, 1.52 and 1.53 Å from its heavy neighbours) and free BuSH's C bonded to 2 H and 2 C (the one at 290.65 eV in r²SCAN, 1.52 and 1.53 Å from its heavy neighbours); its own record has a doubt; its sort is unchecked against measurements. With a hole in every cell the work function is under 2 eV, so the species probably draws too many electrons.", "r²SCAN": -0.77, "RPBE": -0.92, "PBEsol": -0.85}, {"member": "bare TiN(100)", "note": "1s of C in BuSH, bonded to 2 H and 2 C; counted from free BuSH's C bonded to 2 H and 2 C (the mean of 2 such atoms, at 290.67 eV in r²SCAN); its own record has a doubt; its sort is unchecked against measurements. With a hole in every cell the work function is under 2 eV, so the species probably draws too many electrons.", "r²SCAN": -1.4, "RPBE": -1.56, "PBEsol": -1.44}, {"member": "hydroxylated monoclinic HfO₂(-111), with 2.3 terminal OH and 2.3 bridging OH per nm²", "note": "1s of C in BuSH, bonded to 2 H and 2 C; counted from free BuSH's C bonded to 2 H and 2 C (the mean of 2 such atoms, at 290.67 eV in r²SCAN); its sort is unchecked against measurements", "r²SCAN": -0.78, "HSE06": -0.77, "PBEsol": -0.85}, {"member": "amorphous SiO₂ with 4.1 OH per nm²", "note": "1s of C in BuSH (which has no bond to the surface), bonded to 2 H and 2 C; the mean of 1 at -0.83 and 1 at -0.29 in r²SCAN; counted from free BuSH's C bonded to 2 H and 2 C (the one at 290.70 eV in r²SCAN, 1.52 and 1.53 Å from its heavy neighbours) and free BuSH's C bonded to 2 H and 2 C (the one at 290.65 eV in r²SCAN, 1.52 and 1.53 Å from its heavy neighbours); its sort is unchecked against measurements", "r²SCAN": -0.56, "HSE06": -0.57, "PBEsol": -0.62}, {"member": "α-cristobalite SiO₂(101) with 4.9 single silanols per nm²", "note": "1s of C in BuSH (which has no bond to the surface), bonded to 2 H and 2 C; counted from free BuSH's C bonded to 2 H and 2 C (the mean of 2 such atoms, at 290.67 eV in r²SCAN); its sort is unchecked against measurements", "r²SCAN": -0.43, "HSE06": -0.44, "PBEsol": -0.47}], "agreement": {"margin": 0.1, "all methods": {"on_each_member's_sign": {"agree": 11, "disagree": 0}, "on_each_pair's_order": {"agree": 34, "disagree": 0, "too_close_to_tell": 21}}, "PBEsol against r²SCAN": {"on_each_member's_sign": {"agree": 11, "disagree": 0}, "on_each_pair's_order": {"agree": 34, "disagree": 0, "too_close_to_tell": 21}, "mean_difference": -0.0455, "mean_absolute_difference_as_percent_of_the_mean_size": 6.0, "mean_absolute_difference_in_changes_between_members_as_percent_of_their_mean_size": 11.4}, "RPBE against r²SCAN": {"on_each_member's_sign": {"agree": 8, "disagree": 0}, "on_each_pair's_order": {"agree": 16, "disagree": 0, "too_close_to_tell": 12}, "mean_difference": -0.135, "mean_absolute_difference_as_percent_of_the_mean_size": 16.4, "mean_absolute_difference_in_changes_between_members_as_percent_of_their_mean_size": 13.8}, "HSE06 against r²SCAN": {"on_each_member's_sign": {"agree": 3, "disagree": 0}, "on_each_pair's_order": {"agree": 3, "disagree": 0}, "mean_difference": -0.00333, "mean_absolute_difference_as_percent_of_the_mean_size": 1.7, "mean_absolute_difference_in_changes_between_members_as_percent_of_their_mean_size": 5.7}}}, {"quantity": "shift from free BuSH's C bonded to 3 H and C, in eV", "methods_and_checks": ["Plane-wave PAW DFT in VASP 6.6.1, as the difference of total energies with and without a core hole, corrected on a surface for the hole's periodic images. Each functional takes the same structure, which r²SCAN+rVV10 in our DFT code relaxed, mostly from a learned potential's proposal. Each element's binding energies are tied to one measured line, so the functionals' agreement on their size shows little, and it's their changes between members that test them. The runs have a frozen core, and on our test molecules r²SCAN's 2p shifts of Al, Si, P and S were on average 6 to 7% larger than all-electron PySCF's, by up to 0.6 eV, and some metals' were off by as large a share or more. A small shift whose initial- and final-state parts nearly cancel can be off by a larger one. A member with unlike atoms of an element gives the sort that its note names. Unless the quantity names an element, that atom can be of another element from one member to the next, as the one that binds comes first. Outside metals each face has its own zero, its vacuum level, so a change of binding energy between faces includes that of their potentials, and spectra wouldn't show it as it stands. Members can differ in their site and coverage, and their own records have the known errors."], "members": [{"member": "bare Cu(111)", "note": "1s of C in BuSH, bonded to 3 H and C; counted from free BuSH's C bonded to 3 H and C; its own record has a doubt; its sort is unchecked against measurements. With a hole in every cell the work function is under 2 eV, so the species probably draws too many electrons.", "r²SCAN": -0.96, "RPBE": -1.12, "PBEsol": -1.02}, {"member": "bare Co(0001)", "note": "1s of C in BuSH, bonded to 3 H and C; counted from free BuSH's C bonded to 3 H and C; its own record has a doubt; its sort is unchecked against measurements. With a hole in every cell the work function is under 2 eV, so the species probably draws too many electrons.", "r²SCAN": -0.65, "RPBE": -0.85, "PBEsol": -0.76}, {"member": "bare Ru(0001)", "note": "1s of C in BuSH, bonded to 3 H and C; counted from free BuSH's C bonded to 3 H and C; its own record has a doubt; its sort is unchecked against measurements. With a hole in every cell the work function is under 2 eV, so the species probably draws too many electrons.", "r²SCAN": -0.82, "RPBE": -0.92, "PBEsol": -0.83}, {"member": "Ru(0001), with a quarter layer of O in hcp hollows (2×2)", "note": "1s of C in BuSH, bonded to 3 H and C; counted from free BuSH's C bonded to 3 H and C; its sort is unchecked against measurements", "r²SCAN": -1.13, "RPBE": -1.26, "PBEsol": -1.18}, {"member": "bare Mo(110)", "note": "1s of C in BuSH, bonded to 3 H and C; counted from free BuSH's C bonded to 3 H and C; its own record has a doubt; its sort is unchecked against measurements. With a hole in every cell the work function is under 2 eV, so the species probably draws too many electrons.", "r²SCAN": -0.98, "RPBE": -1.07, "PBEsol": -0.97}, {"member": "Mo(110), with half a layer of O in threefold hollows (2×1)", "note": "1s of C in BuSH, bonded to 3 H and C; counted from free BuSH's C bonded to 3 H and C; its own record has a doubt; its sort is unchecked against measurements. With a hole in every cell the work function is under 2 eV, so the species probably draws too many electrons.", "r²SCAN": -0.93, "RPBE": -1.03, "PBEsol": -0.97}, {"member": "bare W(110)", "note": "1s of C in BuSH, bonded to 3 H and C; counted from free BuSH's C bonded to 3 H and C; its own record has a doubt; its sort is unchecked against measurements. With a hole in every cell the work function is under 2 eV, so the species probably draws too many electrons.", "r²SCAN": -0.78, "RPBE": -0.91, "PBEsol": -0.87}, {"member": "bare TiN(100)", "note": "1s of C in BuSH, bonded to 3 H and C; counted from free BuSH's C bonded to 3 H and C; its own record has a doubt; its sort is unchecked against measurements. With a hole in every cell the work function is under 2 eV, so the species probably draws too many electrons.", "r²SCAN": -1.64, "RPBE": -1.82, "PBEsol": -1.68}, {"member": "hydroxylated monoclinic HfO₂(-111), with 2.3 terminal OH and 2.3 bridging OH per nm²", "note": "1s of C in BuSH, bonded to 3 H and C; counted from free BuSH's C bonded to 3 H and C; its sort is unchecked against measurements", "r²SCAN": -1.03, "HSE06": -1.02, "PBEsol": -1.1}, {"member": "amorphous SiO₂ with 4.1 OH per nm²", "note": "1s of C in BuSH (which has no bond to the surface), bonded to 3 H and C; counted from free BuSH's C bonded to 3 H and C; its sort is unchecked against measurements", "r²SCAN": -1.12, "HSE06": -1.12, "PBEsol": -1.19}, {"member": "α-cristobalite SiO₂(101) with 4.9 single silanols per nm²", "note": "1s of C in BuSH (which has no bond to the surface), bonded to 3 H and C; counted from free BuSH's C bonded to 3 H and C; its sort is unchecked against measurements", "r²SCAN": -0.7, "HSE06": -0.71, "PBEsol": -0.76}], "agreement": {"margin": 0.1, "all methods": {"on_each_member's_sign": {"agree": 11, "disagree": 0}, "on_each_pair's_order": {"agree": 38, "disagree": 0, "too_close_to_tell": 17}}, "PBEsol against r²SCAN": {"on_each_member's_sign": {"agree": 11, "disagree": 0}, "on_each_pair's_order": {"agree": 39, "disagree": 0, "too_close_to_tell": 16}, "mean_difference": -0.0536, "mean_absolute_difference_as_percent_of_the_mean_size": 5.7, "mean_absolute_difference_in_changes_between_members_as_percent_of_their_mean_size": 13.2}, "RPBE against r²SCAN": {"on_each_member's_sign": {"agree": 8, "disagree": 0}, "on_each_pair's_order": {"agree": 22, "disagree": 0, "too_close_to_tell": 6}, "mean_difference": -0.136, "mean_absolute_difference_as_percent_of_the_mean_size": 13.8, "mean_absolute_difference_in_changes_between_members_as_percent_of_their_mean_size": 14.7}, "HSE06 against r²SCAN": {"on_each_member's_sign": {"agree": 3, "disagree": 0}, "on_each_pair's_order": {"agree": 2, "disagree": 0, "too_close_to_tell": 1}, "mean_difference": 0.0, "mean_absolute_difference_as_percent_of_the_mean_size": 0.7, "mean_absolute_difference_in_changes_between_members_as_percent_of_their_mean_size": 4.8}}}, {"quantity": "shift from the substrate's own line, of a surface atom that the species has changed, in eV", "methods_and_checks": ["Plane-wave PAW DFT in VASP 6.6.1, as the difference of total energies with and without a core hole, corrected on a surface for the hole's periodic images. Each functional takes the same structure, which r²SCAN+rVV10 in our DFT code relaxed, mostly from a learned potential's proposal. Each element's binding energies are tied to one measured line, so the functionals' agreement on their size shows little, and it's their changes between members that test them. The runs have a frozen core, and on our test molecules r²SCAN's 2p shifts of Al, Si, P and S were on average 6 to 7% larger than all-electron PySCF's, by up to 0.6 eV, and some metals' were off by as large a share or more. A small shift whose initial- and final-state parts nearly cancel can be off by a larger one. A member with unlike atoms of an element gives the sort that its note names. Unless the quantity names an element, that atom can be of another element from one member to the next, as the one that binds comes first. Outside metals each face has its own zero, its vacuum level, so a change of binding energy between faces includes that of their potentials, and spectra wouldn't show it as it stands. Members can differ in their site and coverage, and their own records have the known errors."], "members": [{"member": "bare Cu(111)", "note": "2p3/2 of surface Cu bonded to 9 Cu, and to S of the species; its sort is unchecked against measurements", "r²SCAN": -0.01, "RPBE": -0.02, "PBEsol": -0.02}, {"member": "bare Co(0001)", "note": "2p3/2 of surface Co bonded to 9 Co, and to S of the species; its own record has a doubt; its sort is unchecked against measurements", "r²SCAN": -0.1, "RPBE": -0.13, "PBEsol": -0.14}, {"member": "bare Ru(0001)", "note": "3d5/2 of surface Ru bonded to 9 Ru, and to S of the species; its sort is unchecked against measurements", "r²SCAN": -0.24, "RPBE": -0.24, "PBEsol": -0.22}, {"member": "Ru(0001), with a quarter layer of O in hcp hollows (2×2)", "note": "3d5/2 of surface Ru bonded to 9 Ru, and to S of the species; its sort is unchecked against measurements", "r²SCAN": -0.35, "RPBE": -0.32, "PBEsol": -0.3}, {"member": "bare Mo(110)", "note": "3d5/2 of surface Mo bonded to 10 Mo, and to S of the species; its sort is unchecked against measurements", "r²SCAN": -0.19, "RPBE": -0.21, "PBEsol": -0.21}, {"member": "Mo(110), with half a layer of O in threefold hollows (2×1)", "note": "3d5/2 of surface Mo bonded to O and 10 Mo, and to S of the species; its sort is unchecked against measurements", "r²SCAN": 0.19, "RPBE": 0.14, "PBEsol": 0.15}, {"member": "bare W(110)", "note": "4f7/2 of surface W bonded to 10 W, and to S of the species; its sort is unchecked against measurements", "r²SCAN": -0.23, "RPBE": -0.22, "PBEsol": -0.21}, {"member": "bare TiN(100)", "note": "2p3/2 of surface Ti bonded to 5 N, and to S of the species; its sort is unchecked against measurements", "r²SCAN": 0.08, "RPBE": 0.05, "PBEsol": 0.06}, {"member": "hydroxylated monoclinic HfO₂(-111), with 2.3 terminal OH and 2.3 bridging OH per nm²", "note": "4f7/2 of surface Hf bonded to 6 O, and to S of the species; its sort is unchecked against measurements", "r²SCAN": 0.07, "HSE06": 0.09, "PBEsol": 0.06}], "agreement": {"margin": 0.1, "all methods": {"on_each_member's_sign": {"agree": 5, "disagree": 0, "too_close_to_tell": 4}, "on_each_pair's_order": {"agree": 21, "disagree": 0, "too_close_to_tell": 15}}, "PBEsol against r²SCAN": {"on_each_member's_sign": {"agree": 5, "disagree": 0, "too_close_to_tell": 4}, "on_each_pair's_order": {"agree": 21, "disagree": 0, "too_close_to_tell": 15}, "mean_difference": -0.00556, "mean_absolute_difference_as_percent_of_the_mean_size": 15.8, "mean_absolute_difference_in_changes_between_members_as_percent_of_their_mean_size": 16.2}, "RPBE against r²SCAN": {"on_each_member's_sign": {"agree": 5, "disagree": 0, "too_close_to_tell": 3}, "on_each_pair's_order": {"agree": 18, "disagree": 0, "too_close_to_tell": 10}, "mean_difference": -0.0125, "mean_absolute_difference_as_percent_of_the_mean_size": 12.9, "mean_absolute_difference_in_changes_between_members_as_percent_of_their_mean_size": 14.0}}}, {"quantity": "S 2p3/2 binding energy from the clean face's vacuum level, in eV", "methods_and_checks": ["Plane-wave PAW DFT in VASP 6.6.1, as the difference of total energies with and without a core hole, corrected on a surface for the hole's periodic images. Each functional takes the same structure, which r²SCAN+rVV10 in our DFT code relaxed, mostly from a learned potential's proposal. Each element's binding energies are tied to one measured line, so the functionals' agreement on their size shows little, and it's their changes between members that test them. The runs have a frozen core, and on our test molecules r²SCAN's 2p shifts of Al, Si, P and S were on average 6 to 7% larger than all-electron PySCF's, by up to 0.6 eV, and some metals' were off by as large a share or more. A small shift whose initial- and final-state parts nearly cancel can be off by a larger one. A member with unlike atoms of an element gives the sort that its note names. Unless the quantity names an element, that atom can be of another element from one member to the next, as the one that binds comes first. Outside metals each face has its own zero, its vacuum level, so a change of binding energy between faces includes that of their potentials, and spectra wouldn't show it as it stands. Members can differ in their site and coverage, and their own records have the known errors."], "members": [{"member": "hydroxylated monoclinic HfO₂(-111), with 2.3 terminal OH and 2.3 bridging OH per nm²", "note": "2p3/2 of S in BuSH, bonded to H and C, and to Hf of the surface; its sort is unchecked against measurements", "r²SCAN": 168.23, "HSE06": 168.3, "PBEsol": 168.22}, {"member": "amorphous SiO₂ with 4.1 OH per nm²", "note": "2p3/2 of S in BuSH (which has no bond to the surface), bonded to H and C; its sort is unchecked against measurements", "r²SCAN": 169.57, "HSE06": 169.59, "PBEsol": 169.58}, {"member": "α-cristobalite SiO₂(101) with 4.9 single silanols per nm²", "note": "2p3/2 of S in BuSH (which has no bond to the surface), bonded to H and C; its sort is unchecked against measurements", "r²SCAN": 169.01, "HSE06": 169.03, "PBEsol": 169.0}], "agreement": {"margin": 0.1, "all methods": {"on_each_member's_sign": {"agree": 3, "disagree": 0}, "on_each_pair's_order": {"agree": 3, "disagree": 0}}, "HSE06 against r²SCAN": {"on_each_member's_sign": {"agree": 3, "disagree": 0}, "on_each_pair's_order": {"agree": 3, "disagree": 0}, "mean_difference": 0.0367, "mean_absolute_difference_as_percent_of_the_mean_size": 0.0, "mean_absolute_difference_in_changes_between_members_as_percent_of_their_mean_size": 3.7}, "PBEsol against r²SCAN": {"on_each_member's_sign": {"agree": 3, "disagree": 0}, "on_each_pair's_order": {"agree": 3, "disagree": 0}, "mean_difference": -0.00333, "mean_absolute_difference_as_percent_of_the_mean_size": 0.0, "mean_absolute_difference_in_changes_between_members_as_percent_of_their_mean_size": 1.5}}}, {"quantity": "C 1s binding energy from the clean face's vacuum level, in eV", "methods_and_checks": ["Plane-wave PAW DFT in VASP 6.6.1, as the difference of total energies with and without a core hole, corrected on a surface for the hole's periodic images. Each functional takes the same structure, which r²SCAN+rVV10 in our DFT code relaxed, mostly from a learned potential's proposal. Each element's binding energies are tied to one measured line, so the functionals' agreement on their size shows little, and it's their changes between members that test them. The runs have a frozen core, and on our test molecules r²SCAN's 2p shifts of Al, Si, P and S were on average 6 to 7% larger than all-electron PySCF's, by up to 0.6 eV, and some metals' were off by as large a share or more. A small shift whose initial- and final-state parts nearly cancel can be off by a larger one. A member with unlike atoms of an element gives the sort that its note names. Unless the quantity names an element, that atom can be of another element from one member to the next, as the one that binds comes first. Outside metals each face has its own zero, its vacuum level, so a change of binding energy between faces includes that of their potentials, and spectra wouldn't show it as it stands. Members can differ in their site and coverage, and their own records have the known errors."], "members": [{"member": "hydroxylated monoclinic HfO₂(-111), with 2.3 terminal OH and 2.3 bridging OH per nm²", "note": "1s of C in BuSH, bonded to 2 H, C and S; its sort is unchecked against measurements", "r²SCAN": 290.51, "HSE06": 290.57, "PBEsol": 290.48}, {"member": "amorphous SiO₂ with 4.1 OH per nm²", "note": "1s of C in BuSH (which has no bond to the surface), bonded to 2 H, C and S; its sort is unchecked against measurements", "r²SCAN": 291.31, "HSE06": 291.33, "PBEsol": 291.29}, {"member": "α-cristobalite SiO₂(101) with 4.9 single silanols per nm²", "note": "1s of C in BuSH (which has no bond to the surface), bonded to 2 H, C and S; its sort is unchecked against measurements", "r²SCAN": 291.0, "HSE06": 291.02, "PBEsol": 290.99}], "agreement": {"margin": 0.1, "all methods": {"on_each_member's_sign": {"agree": 3, "disagree": 0}, "on_each_pair's_order": {"agree": 3, "disagree": 0}}, "HSE06 against r²SCAN": {"on_each_member's_sign": {"agree": 3, "disagree": 0}, "on_each_pair's_order": {"agree": 3, "disagree": 0}, "mean_difference": 0.0333, "mean_absolute_difference_as_percent_of_the_mean_size": 0.0, "mean_absolute_difference_in_changes_between_members_as_percent_of_their_mean_size": 5.0}, "PBEsol against r²SCAN": {"on_each_member's_sign": {"agree": 3, "disagree": 0}, "on_each_pair's_order": {"agree": 3, "disagree": 0}, "mean_difference": -0.02, "mean_absolute_difference_as_percent_of_the_mean_size": 0.0, "mean_absolute_difference_in_changes_between_members_as_percent_of_their_mean_size": 2.5}}}]}